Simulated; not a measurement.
{"formula": "Cu3AsS4", "space_group": "I-42m", "property": "band gap", "method": {"name": "HSE06, without phonons or spin–orbit coupling, but for the values that name the coupling", "program": "dft", "known_error": "In our tests on 80 compounds of Cu or Ag, HSE06 missed the measured gap by 0.35 eV on average, and was usually too narrow."}, "notes": ["The change that spin–orbit coupling makes to the gap is from HSE06 made self-consistent with it.", "Coordinates of k are in the reciprocal axes of the conventional cell.", "The remaining notes are on the crystal's structure and ground state.", "r²SCAN puts Cu's and Ag's filled d levels too high, so such a compound's gap is typically 0.6 to 1.1 eV too narrow, and can close."], "structure": {"cell": {"a": 5.258, "c": 10.481}, "sites": [["Cu", "2a", 0, 0, 0], ["Cu", "4d", 0, 0.5, 0.25], ["As", "2b", 0, 0, 0.5], ["S", "8i", 0.2531, 0.2531, 0.1258]], "relaxed_in": "r²SCAN", "starting_structure": "a calculated one from the Materials Cloud three-dimensional crystals database, as copied in the data set Massive Atomic Diversity"}, "values": {"band_gap_eV": 0.73, "gap_type": "indirect", "valence_top_at": "Γ", "conduction_bottom_at": "zone-boundary point k = (0.5, 0.5, 0)", "least_direct_gap_eV": 0.87, "least_direct_gap_at": "Γ", "band_gap_with_spin_orbit_eV": 0.72, "least_direct_gap_with_spin_orbit_eV": 0.86}, "measured": ["Measured: band gap 1.2 eV."], "ground_state": {"method": "r²SCAN", "program": "dft", "energy_above_hull_meV_per_atom": 22, "band_gap_eV": 0.0, "magnetic_order": "none"}, "notes_on_the_results": {"notes": ["The structure was relaxed as a metal's, since r²SCAN leaves it no gap."]}, "run_times": {"this_property": ["HSE06 single point with band energies, 2 runs (8 atoms, 5×5×5 k-mesh): 64 s (bands at 3 k-points) and 80 s (bands at 4 k-points) on 16 vCPUs (AMD EPYC).", "HSE06 single point (8 atoms, 5×5×5 k-mesh): 30 s on 16 vCPUs (AMD EPYC).", "r²SCAN+SOC single point with band energies (8 atoms, 200 k-points, with a search for the band edges): 55 s on 16 vCPUs (AMD EPYC).", "HSE06+SOC single point with band energies, 2 runs (8 atoms, 5×5×5 k-mesh): 4.0 min (bands at 1 k-point) and 5.2 min (bands at 3 k-points) on 16 vCPUs (AMD EPYC).", "Together these used 3.5 vCPU-hours."]}}